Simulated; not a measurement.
{"formula": "BeFe2Br8", "space_group": "P1", "property": "magnetic ordering temperature, exchange couplings and magnons", "method": {"name": "r²SCAN+U+rVV10 (U = 2.5 eV on Fe) fit to collinear orders' energies, with a classical Monte Carlo", "program": "The DFT code and UppASD 6.0.2", "known_error": "On oxides and fluorides with a U it was mostly too low, and came within a quarter of the measured ordering temperature for 7 of 9 in our first test but only 1 of 11 in a second, where it gave 0.1 to 2 times the measured one, and it was far too high for a ferromagnetic iodide."}, "notes": ["The couplings are from the energies of collinear orders, with the relaxed crystal held. 27 runs were made, in cells of up to 22 atoms. The k-meshes have 16 to 36 points.", "The Curie–Weiss temperature is much rougher than an ordering temperature, and can have the wrong sign where couplings compete.", "A coupling's neighbours are the number of such pairs that an atom of its first site has, on average.", "With the same couplings, quantum spins S would have mean-field and Curie–Weiss temperatures (S + 1)/S times as large as these classical ones.", "With a U the couplings and magnons may still be too strong. Classical spins order too low, which can hide that in the temperature.", "An element's sites are numbered as they come in the structure.", "The remaining notes are on the crystal's structure and ground state.", "In our tests on five chlorides and bromides, the gap in r²SCAN with a U was up to 1.5 eV too narrow.", "r²SCAN+U+rVV10 can choose the wrong magnetic order, or give one to a crystal that really has none."], "caution": "Some of these results are doubtful; see the notes after them.", "values": {"neel_temperature_K": 17, "mean_field_temperature_K": 27, "curie_weiss_temperature_K": -51, "model_keeps_the_order": true, "magnon_bandwidth_meV": 3.6, "mean_spins_with_what_they_induce_μB": {"Fe1": 5.0, "Fe2": 5.0}, "chief_couplings": [{"pair": "Fe1–Fe2", "distance_Å": 4.83, "neighbours": 1, "spins": "opposed", "J_meV": -1.0}, {"pair": "Fe1–Fe2", "distance_Å": 4.9, "neighbours": 1, "spins": "parallel", "J_meV": -1.09}, {"pair": "Fe1–Fe2", "distance_Å": 5.94, "neighbours": 1, "spins": "opposed", "J_meV": -0.47}, {"pair": "Fe1–Fe2", "distance_Å": 6.04, "neighbours": 1, "spins": "parallel", "J_meV": -0.35}, {"pair": "Fe1–Fe2", "distance_Å": 6.11, "neighbours": 1, "spins": "parallel", "J_meV": -1.26}, {"pair": "Fe1–Fe2", "distance_Å": 6.28, "neighbours": 1, "spins": "opposed", "J_meV": -1.11}, {"pair": "Fe1–Fe2", "distance_Å": 7.97, "neighbours": 1, "spins": "opposed", "J_meV": -2.21}, {"pair": "Fe1–Fe2", "distance_Å": 7.97, "neighbours": 1, "spins": "parallel", "J_meV": -0.66}, {"pair": "Fe1–Fe1", "distance_Å": 6.53, "neighbours": 2, "spins": "opposed", "J_meV": -0.72}, {"pair": "Fe1–Fe1", "distance_Å": 7.77, "neighbours": 2, "spins": "opposed", "J_meV": -1.34}, {"pair": "Fe2–Fe2", "distance_Å": 6.53, "neighbours": 2, "spins": "opposed", "J_meV": -0.68}, {"pair": "Fe2–Fe2", "distance_Å": 6.75, "neighbours": 2, "spins": "opposed", "J_meV": -0.71}, {"pair": "Fe2–Fe2", "distance_Å": 7.77, "neighbours": 2, "spins": "opposed", "J_meV": -1.71}]}, "structure": {"cell": {"a": 6.533, "b": 7.77, "c": 6.747, "alpha": 88.96, "beta": 98.69, "gamma": 75.8}, "sites": [["Be", "1a", 0, 0, 0], ["Fe", "1a", 0.2618, 0.6624, 0.8484], ["Fe", "1a", 0.5145, 0.1092, 0.2526], ["Br", "1a", 0.1083, 0.7351, 0.1562], ["Br", "1a", 0.1132, 0.4657, 0.6646], ["Br", "1a", 0.122, 0.2019, 0.1726], ["Br", "1a", 0.121, -0.0295, 0.7113], ["Br", "1a", 0.6219, 0.8385, 0.4265], ["Br", "1a", 0.626, 0.5875, 0.9166], ["Br", "1a", 0.6171, 0.3362, 0.4188], ["Br", "1a", 0.6493, 0.0885, 0.9319]], "relaxed_in": "r²SCAN+U+rVV10 (U = 2.5 eV on Fe)", "starting_structure": "a guess, made by putting other elements into another crystal's structure, and relaxing or resizing it with learned potentials"}, "ground_state": {"method": "r²SCAN+U+rVV10", "program": "dft", "energy_above_hull_meV_per_atom": 60, "magnetic_order": "antiferromagnetic"}, "notes_on_the_results": {"notes": ["They are fitted to E = −Σ J e·e over pairs of unit vectors, so a positive J favours parallel spins. There are 16 couplings, out to 8.7 Å, which take in those of longer bonds. Of the couplings, 3 are too small to tell from none, and taken as none. The fit has no separate term for one bond within that reach, at 8.27 Å, so its coupling is either missing or taken in by others. The fit misses the energies by 0.07 meV per spin, where those energies span 10.0 meV per spin.", "All of one atom's couplings add up to: Fe1 +5.56, Fe2 +7.63 meV. In such a sum each counts as positive where it favours this order. In the model, parallel spins lie 9.9 meV per spin above this order, with the structure held.", "In the model this order is stable against every small turn, so no spiral, canting or other order lies lower.", "The order's stiffness depends on distant couplings, which stand in for all longer ones, so the Monte Carlo's figure is rough. Couplings that oppose this order cancel 34% of those that favour it. The Monte Carlo's figure is sensitive to errors in that share.", "The magnons are from linear spin-wave theory without anisotropy, and long waves travel at 1.9 km/s in the fastest direction and 1.1 in the slowest. But the long waves depend too much on distant couplings for that to be given as a value.", "The remaining notes are on the crystal's structure and ground state.", "The crystal's relaxation moved far from the starting structure."]}, "run_times": {"this_property": ["r²SCAN+U+rVV10 single point, 27 runs (spin-polarised): from 5 s (11 atoms, 36 k-points) to 33 s (22 atoms, 18 k-points) on 16 vCPUs, summing to 6.7 min.", "UppASD, classical Heisenberg Monte Carlo temperature scan with the model's ground state and spin waves (4 spins and 26 couplings per cell, supercells of some thousands of spins): 32 s on 16 vCPUs (AMD EPYC).", "Together these used 1.9 vCPU-hours."]}}